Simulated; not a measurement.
{"formula": "LiNbO3", "space_group": "R3c", "property": "the elastic constants, and the bulk, shear and Young's moduli", "method": {"name": "small strains, starting from the crystal as relaxed in PBE", "program": "our DFT code", "run_in": "PBE", "as_run": ["Our DFT code strained the relaxed crystal, in PBE."], "in_general": "The cell is strained slightly along each independent direction, its atoms are relaxed, and the elastic constants are read from the stresses, in the ground state's own method and magnetic order. The moduli are Hill's means for a dense polycrystal at 0 K. They say how a perfect crystal gives at first, and nothing of when it yields or breaks. Our DFT code, VASP or ABINIT gives the forces and stresses, and our own scripts fit the constants to them. Outside our DFT code they also relax the atoms, and they correct VASP's stress for its cutoff."}, "notes": ["Our DFT code strained the relaxed crystal, in PBE."], "values": {"bulk_modulus_in_GPa": 103, "shear_modulus_in_GPa": 55, "Young's_modulus_in_GPa": 140}, "structure": {"cell": {"a": 5.19, "c": 14.015}, "sites": [["Li", "6a", 0, 0, 0], ["Nb", "6a", 0, 0, 0.2189], ["O", "18b", 0.0474, 0.3422, 0.2816]], "relaxed_in": "PBE", "starting_structure": "a measured one from the Crystallography Open Database"}, "notes_on_the_results": {"notes": ["Elastic constants in GPa (atoms relaxed under strains of about 1%, x along a and y in the plane of a and b): C₁₁ = 182, C₁₂ = 57.7, C₁₃ = 58.4, C₃₃ = 213, C₄₄ = 45.4, C₁₄ = 13.6.", "A polycrystal, by Hill's mean: bulk modulus 103 GPa, shear modulus 54.9 GPa, Young's modulus 140 GPa, Poisson's ratio 0.27."]}, "run_times": {"this_calculation": ["Our DFT code, PBE relaxation in a fixed cell for the elastic constants, 5 runs (10 atoms, 196 k-points): from 10 s (5 steps) to 1.7 min (10 steps) on 4 vCPUs, summing to 3.9 min."]}}